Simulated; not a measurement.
{"formula": "KOH·H2O", "space_group": "P2_1/c", "property": "band gap under pressure", "method": {"name": "r²SCAN, from cells of slightly less and more volume with the shape and atoms relaxed, at 0 K", "program": "dft", "known_error": "In our tests of r²SCAN on nine mostly stiff crystals without moments, the gap's dE/d ln V was on average 1.0 eV from the measured one and its dE/dP 7 meV per GPa, though a soft crystal's error per GPa can be many times that."}, "notes": ["The remaining notes are on the crystal's structure and ground state.", "The gap in r²SCAN is typically 20 to 30% too narrow, by our tests."], "structure": {"cell": {"a": 5.817, "b": 5.734, "c": 7.827, "beta": 109.53}, "sites": [["K", "4e", 0.2031, 0.2448, 0.4248], ["O", "4e", 0.1552, 0.7438, 0.4142], ["O", "4e", 0.4448, 0.6368, 0.7372], ["H", "4e", 0.269, 0.701, 0.5399], ["H", "4e", 0.2685, 0.7089, 0.8462], ["H", "4e", 0.488, 0.0271, 0.2469]], "relaxed_in": "r²SCAN", "starting_structure": "a calculated one from the Materials Project"}, "values": {"gap_slope_with_pressure_meV_per_GPa": 187, "gap_slope_with_log_volume_eV": -5.22, "least_direct_gap_slope_with_log_volume_eV": -5.38, "hydrostatic_bulk_modulus_GPa": 28.0}, "ground_state": {"method": "r²SCAN", "program": "dft", "energy_above_hull_meV_per_atom": 0, "band_gap_eV": 5.17, "magnetic_order": "none"}, "notes_on_the_results": {"notes": ["With 2% less and more volume (steps of 0.02 in ln V), and the shape and atoms relaxed, the pressure changes by +0.59 and −0.53 GPa, which is a bulk modulus of 28.0 GPa. Each 1% of volume changes a by 0.32%, b by 0.40% and c by 0.28%, and the angles too.", "The r²SCAN gap changes by +105 meV when squeezed and by −103 meV when stretched, so dE/d ln V is −5.22 eV and dE/dP is 186.6 meV per GPa.", "The least direct gap changes by +108 meV when squeezed and by −107 meV when stretched, so its dE/d ln V is −5.38 eV and its dE/dP is 192.3 meV per GPa."]}, "run_times": {"this_property": ["r²SCAN relaxation in a fixed cell, 7 runs (24 atoms, 160 k-points): from 10 s (2 steps) to 23 s (6 steps) on 16 vCPUs (AMD EPYC), summing to 2.0 min.", "r²SCAN single point with band energies, 3 runs (24 atoms, 36 k-points): from 6 s (bands at 43 k-points) to 7 s (bands at 63 k-points) on 16 vCPUs (AMD EPYC), summing to 20 s.", "Together these used 38 vCPU-minutes."]}}